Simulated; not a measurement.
{"formula": "SrCaPt4", "space_group": "F-43m", "property": "Bader charges", "method": {"name": "r²SCAN, with Bader's analysis of the density", "program": "our DFT code", "known_error": "In our tests on over 100 crystals, our DFT code's and VASP's mean charges of an element differed by 0.01 e in the median, and by about 0.3 e at most, in perchlorates, where our DFT code's match a calculation with all the electrons."}, "notes": ["A Bader charge is not an oxidation state: in a salt it's usually smaller, and in an alloy it also counts how the atoms share the space.", "Our own script averages the atoms' charges, and gives any maximum of the density on a bond between two like atoms of a non-metal or metalloid to those atoms.", "Electrons between the atoms, as in an electride, count as an atom's unless the density has a maximum there.", "The values leave out spin–orbit coupling."], "structure": {"cell": {"a": 7.739}, "sites": [["Sr", "4a", 0, 0, 0], ["Ca", "4c", 0.25, 0.25, 0.25], ["Pt", "16e", 0.6248, 0.6248, 0.6248]], "relaxed_in": "r²SCAN", "starting_structure": "a calculated one from the Alexandria database"}, "values": {"mean_charges_e": {"Sr": 1.37, "Ca": 1.43, "Pt": -0.7}, "mean_basin_volumes_Å3": {"Sr": 16.4, "Ca": 13.0, "Pt": 21.6}}, "ground_state": {"method": "r²SCAN", "program": "our DFT code", "energy_above_hull_meV_per_atom": 9, "magnetic_order": "none"}, "run_times": {"this_property": ["Our DFT code, r²SCAN single point with Bader charges (6 atoms, 9×9×9 k-mesh): 12 s on 4 vCPUs (AMD EPYC)."]}}